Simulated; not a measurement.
{"formula": "Tl5Se2I", "space_group": "I4/mcm", "property": "spin–orbit splittings at the band edges", "method": {"name": "r²SCAN with spin–orbit coupling", "program": "dft", "known_error": "In our tests on 11 semiconductors with no atom heavier than tellurium, r²SCAN's split-off energies were typically 5% under the measured ones (in Carrier and Wei, arXiv:cond-mat/0403409), while its gaps are usually too narrow, and its spin splittings have had only one test against measurement (Sakano et al., arXiv:1205.3005)."}, "notes": ["The bands, and so the gap, were made self-consistent with spin–orbit coupling, with no atom moved.", "The crystal has an inversion, which with time reversal keeps every level twofold, so no band's spins are split.", "The remaining notes are on the crystal's structure and ground state.", "Without spin–orbit coupling, a narrow gap in r²SCAN+rVV10 of a compound of Sb, Te, Hg or Tl can be too wide as well as too narrow.", "With spin–orbit coupling a gap in r²SCAN+rVV10 is usually too narrow, so it needn't be nearer the real one than the gap without."], "values": {"r²SCAN_gap_without_the_coupling_eV": 0.95, "r²SCAN_gap_with_the_coupling_eV": 0.77, "valence_top_at": "Γ", "conduction_bottom_at": "Γ", "valence_spin_splitting_meV": 0, "valence_spin_splitting_coefficient_α_eV_Å": 0, "conduction_spin_splitting_meV": 0, "conduction_spin_splitting_coefficient_α_eV_Å": 0}, "structure": {"cell": {"a": 8.671, "c": 13.521}, "sites": [["Tl", "4c", 0, 0, 0], ["Tl", "16l", 0.1436, 0.6436, 0.1399], ["Se", "8h", 0.3385, 0.8385, 0], ["I", "4a", 0, 0, 0.25]], "relaxed_in": "r²SCAN+rVV10", "starting_structure": "a calculated one from the Materials Project"}, "ground_state": {"method": "r²SCAN+rVV10", "program": "dft", "energy_above_hull_meV_per_atom": 0, "magnetic_order": "none"}, "notes_on_the_results": {"notes": ["Without the coupling, neither edge is a threefold level that lies clear of the other bands, so no split-off energy is given."]}, "run_times": {"this_property": ["r²SCAN single point, 2 runs (16 atoms): 10 s (3×3×3 k-mesh) and 21 s (75 k-points) on 4 vCPUs (AMD EPYC).", "r²SCAN single point with band energies (16 atoms, 75 k-points, bands at 34 k-points): 12 s on 16 vCPUs (AMD EPYC).", "r²SCAN single point with band energies (16 atoms, 75 k-points, bands at 3 k-points): 18 s on 4 vCPUs (AMD EPYC).", "r²SCAN+SOC single point with band energies (16 atoms, 3×3×3 k-mesh, with a search for the band edges over many further k-points): 17 s on 16 vCPUs (AMD EPYC).", "Together these used 11 vCPU-minutes."]}}